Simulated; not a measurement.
{"formula": "BaSr7Ti8O24", "space_group": "Pm-3m", "property": "refractive index and optical absorption", "method": {"name": "r²SCAN by independent particles, moved to HSE06's gap, without excitons, local fields, phonons or spin–orbit coupling", "program": "dft", "known_error": "In our tests on 54 crystals with direct gaps over 1.2 eV, it missed the refractive index measured below the gap by 3% on average, while Abbe numbers were about a quarter too high, and absorption near the edge was often only half the measured."}, "notes": ["The onsets share the error of HSE06's gap. In our tests on 25 oxides of early transition metals to which it gave 2 to 4 eV, HSE06 missed the measured gap, mostly an edge of absorption, by 0.4 eV on average, and was usually too wide.", "The remaining notes are on the crystal's structure and ground state.", "The gap in r²SCAN is typically 20 to 30% too narrow, by our tests."], "structure": {"cell": {"a": 7.836}, "sites": [["Ba", "1a", 0, 0, 0], ["Sr", "1b", 0.5, 0.5, 0.5], ["Sr", "3c", 0, 0.5, 0.5], ["Sr", "3d", 0.5, 0, 0], ["Ti", "8g", 0.2513, 0.2513, 0.2513], ["O", "12i", 0, 0.2532, 0.2532], ["O", "12j", 0.5, 0.2513, 0.2513]], "relaxed_in": "r²SCAN", "starting_structure": "a calculated one from the Materials Project"}, "values": {"refractive_index_at_long_wavelengths": 2.24, "electronic_permittivity": 5.01, "refractive_index_at_589_nm": 2.33, "abbe_number": 18, "onset_of_direct_absorption_at_1_per_μm_eV": 3.66, "onset_above_band_gap_eV": 0.34, "onset_of_direct_absorption_at_10_per_μm_eV": 4.01, "direct_absorption_at_589_nm_per_μm": 0, "efficiency_of_an_ideal_solar_cell_0.5_μm_thick_by_direct_absorption_percent": 0.6}, "ground_state": {"method": "r²SCAN", "program": "dft", "energy_above_hull_meV_per_atom": 3, "magnetic_order": "none"}, "notes_on_the_results": {"notes": ["Every transition is moved up by 1.07 eV, which makes the least direct gap 3.32 eV, as in HSE06. That is also its band gap. The calculated cell is nearly 8 copies of a smaller one, whose bands it folds together, so the least direct gap here may be an indirect gap of that smaller cell.", "The transition across r²SCAN's least direct gap, at Γ in this cell's folded zone, is forbidden or nearly so: its Kane energy 2|p|²/m is under 0.01 eV. The first transition at that point whose mean Kane energy is 1 eV or more lies 0.33 eV higher.", "Direct absorption that is under 1 per μm, but can still matter in a thick piece, begins at the least direct gap of 3.32 eV.", "Up to 10 eV, the mean ε₂, smoothed by 0.1 eV, has a peak of 8.7 at 5.8 eV."]}, "run_times": {"this_property": ["HSE06 single point with band energies (40 atoms, 3×3×3 k-mesh, bands at 2 k-points): 51 s on 16 vCPUs (AMD EPYC).", "r²SCAN single point with independent-particle optics, 2 runs (40 atoms, 32 k-points): 37 s (1 k-point for the optics, 135 empty bands) and 12 min (189 empty bands, k·p interpolation between the k-points) on 4 vCPUs (AMD EPYC).", "Together these used 64 vCPU-minutes."]}}